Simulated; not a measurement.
{"property": "XPS core-level shifts at a defect", "host": "germanium", "formula": "Ge", "space_group": "Fd-3m", "defect": "P on a site of Ge", "symbol": "P_Ge(+1)", "charge": 1, "series": ["Core-level shifts of the host's atoms around a guest on a site of Ge in germanium"], "method": "Every value is calculated by DFT, and not measured, in the plane-wave PAW program VASP 6.6.1. The cell has 216 sites, on the measured lattice (at 298 K, doi:10.1107/S0021889875010965), with one mean-value k-point, a cutoff of 410 eV, a finer grid for the density than usual and the PAW files Ge_GW and P_GW. The Ge that gets a hole has Ge_d_GW instead, whose d shell is in the valence, both with the hole and without, but not in the relaxation or the table of atoms. The start is the lowest state of this charge in an earlier search of many sites, shapes and spins, in r²SCAN and HSE06. Its relaxation is in the meta-GGA r²SCAN, as a closed shell. That state's bonds, charges and core levels are used to choose at most three atoms, within 5.5 Å of the defect. On that structure, r²SCAN, the screened hybrid HSE06 and the GGA PBEsol give each one's binding energy as the difference of two total energies (ΔSCF), without and with a whole core hole. Its electron leaves the cell, the valence electrons relax, and the atoms and the other core electrons are held. The hole has no spin, and there is no spin–orbit coupling. Such an energy holds a constant of the PAW file, so only its shift is given, from a reference in the same supercell. Our own code aligns each cell with the perfect one by its far atoms' core levels, and takes out the potential of a charged defect's images, as Kumagai and Oba's point charges (Phys. Rev. B 89, 195205) in the crystal's calculated static permittivity. Bader charges are from critic2, with the smooth valence density summed in the whole density's basins, so they can differ from all-electron ones. The warm-ups start from neutral atoms' density, which in a charged cell draws a harmless warning from VASP's mixer (BRMIX).", "definitions": "A positive shift is to a higher binding energy. It's that between two peaks of one sample, with one Fermi level, in the limit of few defects. A defect that moves the Fermi level also moves all the peaks together, which isn't counted. A charged defect's own potential is counted, with no screening by free carriers or by a nearby defect of the other sign. The initial-state part is from the Kohn–Sham core level in the ground state, and the screening part is the rest, which is negative where the electrons screen the hole better than at the reference. The final state is the one that an SCF with a closed shell reached, and there are no satellites, widths or intensities. Few atoms lie beside a dilute defect, so a shift doesn't show that its peak could be seen. A small v is a vacancy.", "lab_check": "This method missed its lab check, whose mark was a mean miss of 25%. On 36 shifts of a host's atom with one or two known bonds changed, r²SCAN's mean miss was 0.63 eV, or 56% of the measured shifts' mean size (59% in HSE06 and 52% in PBEsol). Of the 34 that were measured at 0.3 eV or more, it gave 33 the right sign and 1 almost no shift, but it gave the smaller shift of Si–H in silicon the wrong sign. All are lines of O, C, Si, Ge or As, so no metal's line was checked, and none was measured at a lone defect in a bulk crystal. They are of the same bond at a surface, at an interface or in a film, where its strain, screening and charge differ. Our shift was too large in 13 of the 14 where our defect was charged (mostly O–H), and too small in 15 of the 22 where it was neutral. On 6 shifts between two forms of a guest, mostly in heavily doped or implanted samples, r²SCAN's mean miss was 2.55 eV (89%), with every sign right. Most of that miss is from two shifts in SiO₂ between forms of opposite charge, which it made about 2.5 times too large.", "known_error": "In our tests in r²SCAN, a cell about twice as large moved 35 shifts at 16 charged defects by a mean 0.02 eV (1.5% of their mean size) and at most 0.08, and 12 shifts at 6 neutral ones by a mean 0.04 eV (6%) and at most 0.15, at a deep defect in silicon. A cutoff of 600 eV with harder PAW files for the light elements moved 20 shifts by a mean 0.01 eV (0.7%). Like atoms' core levels in the perfect cells differ by up to 0.04 eV, and mostly by under 0.01, so a shift of under 0.1 eV means little. Searching 61 defects again, with three times the random moves, found a lower state at 7 of their 183 stable charges (4%).", "notes": ["P's own line isn't given, as this defect is the reference for P's other forms in this crystal.", "With one k-point, atoms that should be alike beside a deep defect in silicon can differ in their places and shifts, and the most shifted of them is the one given. This host's narrow gap probably gives it the same error."], "lines": [{"line": "Ge 2p", "atom": "Ge2", "which": "the Ge whose bonds the defect changes most, or one of several such, which is on or near a site of its own, 2.4 Å from the nearest part of the defect", "neighbours_in_r²SCAN": "1 P at 2.42 Å and 3 Ge at 2.46 to 2.47 Å", "Bader_charge_in_r²SCAN_e": 0.16, "against": "the line of Ge in the perfect crystal", "note": "With the hole the lowest empty level lies only 0.19 eV in PBEsol above the highest filled one, at this k-point. So some charge may have fallen towards that hole, or another final state may lie close by, and this shift is less sure.", "shift_eV": {"r²SCAN": 0.6, "HSE06": 0.62, "PBEsol": 0.54}, "agreement_between_methods": "The three methods agree on the sign. They span 0.08 eV, or 14% of their mean size.", "parts_in_r²SCAN_eV": {"initial_state": 0.56, "screening": 0.04}, "alignment_and_images_included_in_r²SCAN_eV": 0.15, "reference_sites_in_r²SCAN": [{"neighbours": "4 Ge at 2.45 Å", "Bader_charge_e": 0.0}]}], "structure_in_r²SCAN": {"shape": "One P lies on a 4-fold site of Ge, with 4 Ge at 2.42 Å.", "largest_force_eV_per_Å": 0.02, "triplet_above_the_closed_shell_at_this_structure_and_k_point_eV": 0.66, "nearest_and_most_shifted_atoms": {"columns": "atom, x, y and z (Å from the defect's middle), Bader charge (e), and initial-state shift (eV; Ge 2p) from its own site in the perfect crystal, or for one of the defect's own atoms from its reference. The initial-state shifts of Ge are rough here, with the d shell frozen, which has moved them by up to 0.6 eV, or more than their size", "rows": ["P1 0.000 0.000 0.000 -0.59 –", "Ge2 1.398 1.398 1.396 +0.16 +0.65", "Ge3 -1.395 1.399 -1.399 +0.16 +0.65", "Ge4 1.399 -1.395 -1.398 +0.16 +0.65", "Ge5 -1.397 -1.398 1.398 +0.15 +0.63", "Ge6 -2.820 -0.021 -2.822 +0.00 +0.25", "Ge7 -2.820 2.822 0.022 +0.00 +0.25", "Ge8 -0.021 -2.820 -2.822 +0.00 +0.25", "Ge9 -2.821 -2.821 -0.022 +0.00 +0.25", "Ge10 2.822 -2.820 0.022 +0.00 +0.25", "Ge11 -2.821 0.023 2.822 +0.00 +0.25", "Ge12 2.822 -0.021 2.821 +0.00 +0.25", "Ge13 -0.021 2.822 2.821 +0.00 +0.25", "Ge14 0.023 -2.821 2.822 +0.00 +0.25", "Ge15 2.825 2.825 -0.025 +0.00 +0.25", "Ge16 2.825 0.025 -2.825 +0.00 +0.25"]}, "primitive_cell_Å": ["0.0000 2.8289 -2.8289", "-2.8285 -2.8288 0.0000", "0.0000 2.8289 2.8289"], "supercell_matrix": [[3, 6, 3], [3, 0, 3], [3, 0, -3]], "nearest_image_Å": 17}, "run_times": ["r²SCAN relaxation in VASP, with core levels and a triplet's single point (216 atoms): 1,242 s on 16 vCPUs (AMD EPYC).", "r²SCAN relaxation of the perfect cell in VASP, with core levels (216 atoms): 403 s on 16 vCPUs (AMD EPYC).", "r²SCAN single point in VASP, and its Bader charges in critic2, 2 runs (216 atoms): 897 to 1,223 s each on 16 vCPUs (AMD EPYC).", "r²SCAN single points without a core hole and with each, in VASP, from a semilocal warm-up, 2 runs (216 atoms): 748 to 1,184 s each on 16 vCPUs (AMD EPYC).", "HSE06 single point without a core hole, in VASP, from a semilocal warm-up, 3 runs (216 atoms): 1,335 to 2,096 s each on 16 vCPUs (AMD EPYC, Intel Xeon).", "HSE06 single point with a core hole, in VASP, from a semilocal warm-up, 2 runs (216 atoms): 1,743 to 1,995 s each on 16 vCPUs (AMD EPYC).", "PBEsol single points without a core hole and with each, in VASP, from a semilocal warm-up, 2 runs (216 atoms): 379 to 538 s each on 16 vCPUs (AMD EPYC).", "PBEsol single point without a core hole, in VASP, from a semilocal warm-up (216 atoms): 180 s on 16 vCPUs (AMD EPYC)."]}